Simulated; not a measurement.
{"formula": "Hf5ZrN4", "space_group": "C2/m", "property": "orbital make-up of the electronic states", "method": {"name": "r²SCAN, with Löwdin's projections of the states", "program": "our DFT code", "known_error": "In our tests on 61 crystals, our DFT code and VASP agreed within 0.05 eV on a centre and 1 point on a share nine times in ten, but another choice of orbitals often changes a share by 10 to 60% of itself, and typically moves a centre by 0.1 eV, or by 0.3 for an early metal's d and 0.7 for a metal's p."}, "notes": ["Our DFT code projects the states on free atoms' orbitals, made orthogonal by Löwdin's method, and our own script averages over energy, so counts and shares are approximate.", "A shell's centre is the mean energy of the middle 80% of its filled states, over all its element's atoms, and its marks are the means around their 10% and 90% points. Its count includes its share of the bonds, so a formally empty shell has one too.", "What a shell has below the lowest energy that is counted, as in the 2s bands of N, O and F, is left out, so its count can be short.", "Energies are from the Fermi level, and states are counted down to −12 eV. A shell may have gaps between its marks, so its centre is a mean and needn't be a level. Weight in a distant band can pull a mark far out, and the centre too.", "Densities of states are of both spins, and are converged to about 5%, except beside narrow peaks and in dips. Those at the Fermi level are averaged over about 0.1 eV, so beside a steep edge they take in its tail.", "The rest of the states lies in shells that aren't named, such as most elements' outer s, or in no orbital, as between the atoms. Most metals' empty p shells aren't projected on, so their neighbours' counts and shares take in part of that weight.", "These states are calculated without spin–orbit coupling, which would split Hf 5d."], "structure": {"cell": {"a": 13.781, "b": 3.229, "c": 6.48, "beta": 103.81}, "sites": [["Hf", "2a", 0, 0, 0], ["Hf", "4i", 0.3296, 0, 0.1755], ["Hf", "4i", 0.3351, 0, 0.6572], ["Zr", "2c", 0, 0, 0.5], ["N", "4i", 0.1681, 0, 0.5821], ["N", "4i", 0.4963, 0, 0.2441]], "relaxed_in": "r²SCAN", "starting_structure": "a calculated one from the Alexandria database"}, "values": {"filled_shells": {"Hf 5d": {"electrons_per_atom": 2.7, "centre_eV": -2.84, "lower_mark_eV": -6.4, "upper_mark_eV": -0.4}, "Zr 4d": {"electrons_per_atom": 2.5, "centre_eV": -4.13, "lower_mark_eV": -7.0, "upper_mark_eV": -0.7}, "N 2p": {"electrons_per_atom": 4.1, "centre_eV": -5.52, "lower_mark_eV": -7.0, "upper_mark_eV": -3.9}}, "states_at_the_fermi_level_per_eV_per_atom": 0.42, "mean_states_per_eV_per_atom_in_ranges_from_the_fermi_level": {"−1.5 to 0 eV": 0.41, "−0.3 to 0 eV": 0.46, "0 to 0.3 eV": 0.42, "0 to 1.5 eV": 0.41}, "shares_at_the_fermi_level_percent": {"Hf 5d": 75, "N 2p": 10, "Zr 4d": 8, "the rest": 7}, "states_at_the_fermi_level_per_eV_per_atom_of_its_element": {"Hf 5d": 0.63, "Zr 4d": 0.35, "N 2p": 0.1}}, "ground_state": {"method": "r²SCAN", "program": "our DFT code", "energy_above_hull_meV_per_atom": 76, "magnetic_order": "none"}, "notes_on_the_results": {"notes": ["Within 1.5 eV of the Fermi level the density of states, per eV and atom and averaged over about 0.1 eV, is highest (0.58) at −0.35 eV. Within 1.5 eV of the Fermi level it is lowest (0.31) at −1.25 eV."]}, "run_times": {"this_property": ["Our DFT code, r²SCAN single point with density of states (10 atoms, 726 k-points, 4,851-point k-mesh for the density of states): 1.9 min on 16 vCPUs (AMD EPYC)."]}}